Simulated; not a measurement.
{"property": "core-level binding energies and their shifts (XPS)", "surface": "bare α-Al₂O₃(0001)", "species": "Ta(NMe2)5 (pentakis(dimethylamido)tantalum), after a reaction on the surface. It is split into C8H24N4Ta (bonded to the surface's Al and O) and C2H6N (bonded to the surface's Al). Within the adsorbate 1 Ta–N bond opened. Within the slab 1 Al–O bond opened and 1 Al–O bond formed.", "structure_from": "r²SCAN+rVV10 in our DFT code relaxed it, after a search with a learned potential. That search was for the whole adsorbate and met this product on the way, so other products may lie lower, and the barrier to it wasn't calculated. In that functional it lies at -4.24 eV from the clean slab and the free adsorbate.", "series": ["Core levels of the products of the adsorption of compounds of Ta on bare α-Al₂O₃(0001), changing the ligands", "Core levels of the products of the adsorption of Ta(NMe2)5 on bare oxides, changing the oxide", "Core levels of the products of the adsorption of Ta(NMe2)5 on α-Al₂O₃(0001), changing how the surface is ended"], "slab": "The slab was cut from the bulk crystal, with 4 Al–O₃–Al layers, of which the lowest is held. Its back is bare and relaxed. Here its cell has 56 Al, 84 O, Ta, 10 C, 5 N and 30 H in all, on 1.37 nm², which makes 0.73 of the added species per nm².", "definition": "A binding energy is the energy that takes one electron out of that atom's core shell, with the other electrons relaxed and the nuclei held, as in the main line of an X-ray photoelectron spectrum (XPS). It counts from the clean face's vacuum level, with the substrate's own lines held where they are on the clean face, as spectra are aligned in practice. A measured spectrum counts from the sample's Fermi level, and so lies several eV lower, so it's the distances between the lines here, the substrate's included, that compare with one. A shift is this line less the other, so that a positive one is a higher binding energy. Its initial-state part is the change in the depth of the shell's Kohn–Sham level without a hole, and its final-state part is the rest, which is negative where the hole is better screened. Satellites, multiplets and vibrations are left out.", "method": "Plane-wave PAW DFT in VASP 6.6.1, in r²SCAN, HSE06 and PBEsol, all on that one structure, with a cutoff of 450 eV, real-space projectors, Gaussian smearing of 0.05 eV, the Γ point, and the Coulomb kernel cut off across the vacuum. The PAW files are Al_GW, O, Ta_pv, C, N_GW and H. Each energy is the difference of two self-consistent total energies, with and without the hole (ΔSCF). The hole is spherical and has no spin, and the rest of the core is frozen. The runs have no spin. The electron leaves the slab. Our own classical correction turns the thin slab, with a hole in every cell, into a thick solid with one hole. It treats the hole as a charge in a layered dielectric (after Komsa and Pasquarello, Phys. Rev. Lett. 110, 095505, 2013), whose permittivity is the slab's own answer to a field in r²SCAN. With a hole the bands' fillings are held, with few or no empty bands, so VASP's warnings of too few bands and of their order are expected. The energy is minimised until a step gains under 3 meV, or for at most 16 steps (twice, if those still gain over 30), in PBEsol from the ground state's orbitals, and then in each other functional from the last one's. That aims at the state which grows out of the ground state, though where the hole pulls an empty level down, electrons can drift into it. Charges are Bader's, from critic2, and count the hole's own. They're only a rough guide to a shift, since a hole makes its atom's basin swell, and the border between two atoms of one element moves easily. So a species' gain of Bader electrons overstates what the hole draws from the slab, most of all where its atom is bonded to the surface. A bond here is a distance within about 0.4 Å of the sum of two covalent radii.", "scale": "The calculation gives only differences, so each functional is made to match one measured line of each element, which no shift depends on: Ta 4f7/2 at 21.6 eV from the Fermi level in tantalum (as given by the X-Ray Data Booklet), with HSE06 made to match r²SCAN on TaCl5 gas instead; N 1s at 405.52 eV in NH3 gas (as given by Jana and Herbert, 2023); C 1s at 290.84 eV in CH4 gas (as given by Wang and Chong, 2025); O 1s at 539.9 eV in H2O gas (as given by Ozaki et al., 2016); Al 2p3/2 at 72.7 eV from the Fermi level in aluminium (as given by Preobrajenski et al., 2021), with HSE06 made to match r²SCAN on AlCl3 gas instead. ", "known_errors": "Our lab check was on OH, water and small molecules on oxides, half of them on TiO₂. r²SCAN missed 14 measured shifts between two lines of one element in one sample by 0.30 eV on average, or 11% of their mean size (HSE06 by 0.31 eV and PBEsol by 0.29 eV), and by 1.1 at most, and had the right sign in 14 of the 14 of 0.2 eV or more. It missed 4 distances between lines of unlike elements by 0.34 eV on average, or 0.16% (HSE06 by 0.26 eV and PBEsol by 0.53 eV), and by 0.5 at most. That met our own marks. It had no case like this one, with such a species on this sort of substrate, so these values' errors may be larger. A transition metal's own line in a compound is less sure: r²SCAN missed 6 measured shifts of Ti, Cr, Fe and Co between gases by 0.45 eV on average, or 18% (HSE06 by 0.30 eV). The scale of Ta and Al is set in a metallic crystal, and carries over to other materials less well. On such scales r²SCAN's binding energies of gases were off from measurements by -0.1 to +0.1 eV for Sn, -1.2 to -0.3 eV for Ti, -1.1 to -0.3 eV for Cr, +0.3 to +0.4 eV for Fe and +0.2 to +0.9 eV for Co (at most 0.3%), and no other element was tested. A distance between such a line and another element's has that error too, and shifts between like compounds should be surer. On the molecules by which we chose the PAW files, r²SCAN's shifts differed on average from those of all-electron PySCF, whose whole core relaxes, by 0.19 eV for Ta (6%; 3 molecules; 0.07 eV in the final-state part alone), 0.04 eV for N (1%; 8 molecules; 0.02 eV in the final-state part alone), 0.05 eV for C (1%; 10 molecules; 0.03 eV in the final-state part alone), 0.03 eV for O (2%; 8 molecules; 0.05 eV in the final-state part alone) and 0.15 eV for Al (6%; 6 molecules; 0.09 eV in the final-state part alone). In tests on a few insulators and semiconductors, a line moved by 0.03 eV on average and 0.16 at most with the holes twice as far apart, at the same coverage (21 holes, in PBEsol); by 0.03 eV on average and 0.10 at most with a thicker slab (9 holes, in PBEsol); by 0.01 eV on average and 0.08 at most with a finer k-mesh (15 holes, in PBEsol); by 0.03 eV on average and 0.13 at most with a cutoff of 600 eV and exact projectors (9 holes, in r²SCAN). Between our thin slabs of one compound, the distance of the substrate's own lines from each other varies by up to about 0.4 eV (0.7 in SrTiO₃). No shift of a surface species from a free molecule was checked against measurements, and such a one also has the error of the face's vacuum level. The lines are for this coverage, and include the field of the species in the other cells. In three PBEsol tests outside metals, a quarter of the coverage moved a line by 0.14 to 0.37 eV, or 14 to 27% of the species' change to the vacuum level. A line also depends on its structure: bonds 0.02 Å shorter moved one molecule's Hf 4f by 0.22 eV.", "substrate": {"about": "Its own lines are of a hole on one atom near the clean slab's middle, which is only 3 Å under its outermost atoms, moved by their initial-state shifts to the mean of that element's atoms there.", "binding_energy_eV": {"Al 2p3/2": {"r²SCAN": 78.69, "HSE06": 78.57, "PBEsol": 78.47}, "O 1s": {"r²SCAN": 535.34, "HSE06": 535.24, "PBEsol": 535.46}}, "electronic_permittivity_in_the_slab's_middle_in_r²SCAN": 3.2, "change_of_the_vacuum_level_from_the_clean_face's_in_r²SCAN_eV": -0.99}, "lines": [{"line": "Ta 4f7/2", "atom": "Ta1", "which_is": "Ta in C8H24N4Ta, bonded to 4 N, and to O of the surface", "atoms_like_it_with_itself": 1, "bond_lengths_ang": {"N": [1.9, 2.01, 2.14, 2.19], "surface O": [2.1]}, "height_over_the_clean_face's_outermost_heavy_atom_ang": 2.3, "doubt": "Its energy was slow to settle, probably as electrons drifted into a level that the hole pulls down. So every functional's value may include some or all of that transfer, and a measured line may be split, or lie higher. ", "binding_energy_eV": {"r²SCAN": 30.9, "HSE06": 31.04, "PBEsol": 30.46}, "shifts": [{"from": "free Ta(NMe2)5's Ta bonded to 5 N", "eV": {"r²SCAN": 1.52, "HSE06": 1.7, "PBEsol": 1.56}, "initial-state_part_in_r²SCAN_eV": 2.45, "final-state_part_in_r²SCAN_eV": -0.93}], "in_r²SCAN": {"bader_charge_without_and_with_the_hole_e": [2.57, 2.25], "species'_gain_of_bader_electrons_with_the_hole": 0.26, "correction_for_the_hole's_images_already_included_eV": 2.58}}, {"line": "N 1s", "atom": "N2", "which_is": "N in C8H24N4Ta, bonded to 2 C and Ta, and to Al of the surface", "atoms_like_it_with_itself": 2, "bond_lengths_ang": {"C": [1.47, 1.48], "Ta": [2.19], "surface Al": [1.93]}, "height_over_the_clean_face's_outermost_heavy_atom_ang": 2.3, "binding_energy_eV": {"r²SCAN": 404.31, "HSE06": 404.42, "PBEsol": 404.47}, "shifts": [{"from": "free Ta(NMe2)5's N bonded to 2 C and Ta (the mean of 5 such atoms, at 402.88 eV in r²SCAN, which lie from 402.74 to 403.32)", "eV": {"r²SCAN": 1.42, "HSE06": 1.48, "PBEsol": 1.41}, "initial-state_part_in_r²SCAN_eV": 2.03, "final-state_part_in_r²SCAN_eV": -0.61}], "in_r²SCAN": {"bader_charge_without_and_with_the_hole_e": [-1.42, -1.28], "species'_gain_of_bader_electrons_with_the_hole": 0.15, "correction_for_the_hole's_images_already_included_eV": 2.56}}, {"line": "C 1s", "atom": "C3", "which_is": "C in C8H24N4Ta, bonded to 3 H and N", "atoms_like_it_with_itself": 8, "bond_lengths_ang": {"H": [1.09, 1.09, 1.1], "N": [1.46]}, "height_over_the_clean_face's_outermost_heavy_atom_ang": 3.0, "binding_energy_eV": {"r²SCAN": 290.91, "HSE06": 290.97, "PBEsol": 290.87}, "shifts": [{"from": "free Ta(NMe2)5's C bonded to 3 H and N", "eV": {"r²SCAN": 0.24, "HSE06": 0.28, "PBEsol": 0.22}, "initial-state_part_in_r²SCAN_eV": 1.13, "final-state_part_in_r²SCAN_eV": -0.89}], "in_r²SCAN": {"bader_charge_without_and_with_the_hole_e": [0.33, -0.78], "species'_gain_of_bader_electrons_with_the_hole": 0.13, "range_of_the_like_atoms'_initial-state_shifts_from_this_one_eV": [-0.27, 0.26], "correction_for_the_hole's_images_already_included_eV": 2.58}}, {"line": "N 1s", "atom": "N4", "which_is": "N in C2H6N, bonded to 2 C, and to Al of the surface", "atoms_like_it_with_itself": 1, "bond_lengths_ang": {"C": [1.44, 1.44], "surface Al": [1.84]}, "height_over_the_clean_face's_outermost_heavy_atom_ang": 2.3, "binding_energy_eV": {"r²SCAN": 402.0, "HSE06": 402.03, "PBEsol": 402.23}, "shifts": [{"from": "free Ta(NMe2)5's N bonded to 2 C and Ta (the mean of 5 such atoms, at 402.88 eV in r²SCAN, which lie from 402.74 to 403.32)", "eV": {"r²SCAN": -0.88, "HSE06": -0.91, "PBEsol": -0.83}, "initial-state_part_in_r²SCAN_eV": -0.71, "final-state_part_in_r²SCAN_eV": -0.17}], "in_r²SCAN": {"bader_charge_without_and_with_the_hole_e": [-1.46, -1.28], "species'_gain_of_bader_electrons_with_the_hole": 0.14, "correction_for_the_hole's_images_already_included_eV": 2.55}}, {"line": "N 1s", "atom": "N5", "which_is": "N in C8H24N4Ta, bonded to 2 C and Ta", "atoms_like_it_with_itself": 2, "bond_lengths_ang": {"C": [1.46, 1.46], "Ta": [2.01]}, "height_over_the_clean_face's_outermost_heavy_atom_ang": 4.3, "binding_energy_eV": {"r²SCAN": 403.85, "HSE06": 403.93, "PBEsol": 404.04}, "shifts": [{"from": "free Ta(NMe2)5's N bonded to 2 C and Ta (the mean of 5 such atoms, at 402.88 eV in r²SCAN, which lie from 402.74 to 403.32)", "eV": {"r²SCAN": 0.96, "HSE06": 0.98, "PBEsol": 0.98}, "initial-state_part_in_r²SCAN_eV": 1.85, "final-state_part_in_r²SCAN_eV": -0.89}], "in_r²SCAN": {"bader_charge_without_and_with_the_hole_e": [-1.22, -1.18], "species'_gain_of_bader_electrons_with_the_hole": 0.19, "range_of_the_like_atoms'_initial-state_shifts_from_this_one_eV": [0.0, 0.32], "correction_for_the_hole's_images_already_included_eV": 2.68}}, {"line": "C 1s", "atom": "C6", "which_is": "C in C2H6N, bonded to 3 H and N", "atoms_like_it_with_itself": 2, "bond_lengths_ang": {"H": [1.09, 1.11, 1.11], "N": [1.44]}, "height_over_the_clean_face's_outermost_heavy_atom_ang": 3.0, "binding_energy_eV": {"r²SCAN": 289.96, "HSE06": 289.98, "PBEsol": 289.98}, "shifts": [{"from": "free Ta(NMe2)5's C bonded to 3 H and N", "eV": {"r²SCAN": -0.71, "HSE06": -0.71, "PBEsol": -0.67}, "initial-state_part_in_r²SCAN_eV": -0.11, "final-state_part_in_r²SCAN_eV": -0.6}], "in_r²SCAN": {"bader_charge_without_and_with_the_hole_e": [0.47, -0.73], "species'_gain_of_bader_electrons_with_the_hole": 0.1, "correction_for_the_hole's_images_already_included_eV": 2.59}}, {"line": "O 1s", "atom": "O7", "which_is": "surface O bonded to 2 Al, and to Ta of the species", "atoms_like_it_with_itself": 1, "bond_lengths_ang": {"Al": [1.79, 1.89], "species Ta": [2.1]}, "height_over_the_clean_face's_outermost_heavy_atom_ang": 0.3, "binding_energy_eV": {"r²SCAN": 535.82, "HSE06": 535.8, "PBEsol": 535.91}, "shifts": [{"from": "the substrate's own line", "eV": {"r²SCAN": 0.49, "HSE06": 0.57, "PBEsol": 0.45}, "initial-state_part_in_r²SCAN_eV": 0.93, "final-state_part_in_r²SCAN_eV": -0.44}], "in_r²SCAN": {"bader_charge_without_and_with_the_hole_e": [-1.52, -0.91], "correction_for_the_hole's_images_already_included_eV": 2.43}}, {"line": "Al 2p3/2", "atom": "Al8", "which_is": "surface Al bonded to 3 O, and to N of the species", "atoms_like_it_with_itself": 1, "bond_lengths_ang": {"O": [1.75, 1.75, 1.78], "species N": [1.84]}, "height_over_the_clean_face's_outermost_heavy_atom_ang": 0.5, "binding_energy_eV": {"r²SCAN": 77.31, "HSE06": 77.24, "PBEsol": 77.25}, "shifts": [{"from": "the substrate's own line", "eV": {"r²SCAN": -1.38, "HSE06": -1.34, "PBEsol": -1.22}, "initial-state_part_in_r²SCAN_eV": -1.59, "final-state_part_in_r²SCAN_eV": 0.21}], "in_r²SCAN": {"bader_charge_without_and_with_the_hole_e": [2.47, 2.93], "correction_for_the_hole's_images_already_included_eV": 2.4}}, {"line": "Al 2p3/2", "atom": "Al9", "which_is": "surface Al bonded to 3 O, and to N of the species", "atoms_like_it_with_itself": 2, "bond_lengths_ang": {"O": [1.71, 1.72, 1.73], "species N": [1.95]}, "height_over_the_clean_face's_outermost_heavy_atom_ang": 0.3, "binding_energy_eV": {"r²SCAN": 77.97, "HSE06": 77.91, "PBEsol": 77.86}, "shifts": [{"from": "the substrate's own line", "eV": {"r²SCAN": -0.72, "HSE06": -0.66, "PBEsol": -0.61}, "initial-state_part_in_r²SCAN_eV": -0.83, "final-state_part_in_r²SCAN_eV": 0.11}], "in_r²SCAN": {"bader_charge_without_and_with_the_hole_e": [2.46, 2.93], "range_of_the_like_atoms'_initial-state_shifts_from_this_one_eV": [0.0, 0.43], "correction_for_the_hole's_images_already_included_eV": 2.4}}, {"line": "O 1s", "atom": "O10", "which_is": "surface O bonded to 5 Al", "atoms_like_it_with_itself": 1, "bond_lengths_ang": {"Al": [1.87, 1.98, 2.01, 2.08, 2.15]}, "height_over_the_clean_face's_outermost_heavy_atom_ang": -2.2, "binding_energy_eV": {"r²SCAN": 535.54, "HSE06": 535.44, "PBEsol": 535.66}, "shifts": [{"from": "the substrate's own line", "eV": {"r²SCAN": 0.2, "HSE06": 0.21, "PBEsol": 0.19}, "initial-state_part_in_r²SCAN_eV": 0.31, "final-state_part_in_r²SCAN_eV": -0.11}], "in_r²SCAN": {"bader_charge_without_and_with_the_hole_e": [-1.7, -0.99], "correction_for_the_hole's_images_already_included_eV": 2.28}}, {"line": "Al 2p3/2", "atom": "Al11", "which_is": "surface Al bonded to 5 O", "atoms_like_it_with_itself": 1, "bond_lengths_ang": {"O": [1.73, 1.73, 1.73, 2.15, 2.26]}, "height_over_the_clean_face's_outermost_heavy_atom_ang": -0.6, "binding_energy_eV": {"r²SCAN": 78.17, "HSE06": 78.1, "PBEsol": 78.01}, "shifts": [{"from": "the substrate's own line", "eV": {"r²SCAN": -0.52, "HSE06": -0.47, "PBEsol": -0.47}, "initial-state_part_in_r²SCAN_eV": -0.64, "final-state_part_in_r²SCAN_eV": 0.12}], "in_r²SCAN": {"bader_charge_without_and_with_the_hole_e": [2.47, 2.9], "correction_for_the_hole's_images_already_included_eV": 2.32}}, {"line": "Al 2p3/2", "atom": "Al12", "which_is": "surface Al bonded to 5 O", "atoms_like_it_with_itself": 1, "bond_lengths_ang": {"O": [1.82, 1.83, 1.86, 1.87, 1.92]}, "height_over_the_clean_face's_outermost_heavy_atom_ang": -1.4, "binding_energy_eV": {"r²SCAN": 78.61, "HSE06": 78.52, "PBEsol": 78.41}, "shifts": [{"from": "the substrate's own line", "eV": {"r²SCAN": -0.08, "HSE06": -0.05, "PBEsol": -0.07}, "initial-state_part_in_r²SCAN_eV": -0.14, "final-state_part_in_r²SCAN_eV": 0.06}], "in_r²SCAN": {"bader_charge_without_and_with_the_hole_e": [2.5, 2.95], "correction_for_the_hole's_images_already_included_eV": 2.31}}], "agreement_of_the_functionals": {"shifts_whose_sign_they_agree_on": 11, "shifts_whose_sign_they_disagree_on": 0, "other_shifts_within_0.1_eV_of_zero_in_one_or_more": 1, "their_mean_span": "0.08 eV, or 10% of the shifts' mean size"}, "clean_face's_top_atoms'_binding_energies_in_r²SCAN_eV": ["Al bonded to 3 O, 0.0 Å deep: 79.04", "O bonded to 3 Al, 0.1 Å deep: 535.48", "Al bonded to 6 O, 1.0 Å deep: 78.19", "Al bonded to 6 O, 1.3 Å deep: 78.65"], "structure": {"about": "In Å, with z along the outward normal. The atoms with lines are numbered, and the rest of the species and the slab's nearest atoms follow.", "cell_ang": [[12.576, 0.0, 0.0], [-6.288, 10.891, 0.0], [0.0, 0.0, 23.0]], "atoms": ["Ta1 0.00 0.00 0.00", "N2 0.98 1.95 0.06", "C3 1.09 -2.75 0.67", "N4 -3.35 3.55 0.02", "N5 -0.29 0.22 1.98", "C6 -4.57 3.13 0.68", "O7 0.06 0.75 -1.96", "Al8 -3.26 3.54 -1.82", "Al9 -2.33 -1.05 -2.03", "O10 2.35 -4.18 -4.51", "Al11 2.16 -2.72 -2.94", "Al12 -1.59 1.56 -3.71", "C -1.24 1.13 2.61", "C 0.51 -0.39 3.04", "H -1.83 1.69 1.89", "H -1.92 0.57 3.26", "H -0.71 1.85 3.24", "H 1.27 -1.05 2.64", "H -0.14 -0.97 3.72", "H 1.00 0.38 3.65", "N 1.30 -1.36 0.29", "C 2.73 -1.06 0.10", "H 1.94 -3.09 1.26", "H 1.02 -3.38 -0.23", "H 0.19 -2.87 1.27", "H 2.88 -0.15 -0.49", "H 3.20 -1.86 -0.46", "H 3.20 -0.96 1.09", "C -2.76 4.67 0.71", "H -5.08 2.37 0.09", "H -5.28 3.97 0.81", "H -4.37 2.73 1.69", "H -3.47 5.51 0.84", "H -1.91 5.07 0.15", "H -2.41 4.40 1.72", "C 2.11 2.16 0.97", "C -0.05 2.99 0.35", "H 2.94 1.49 0.74", "H 1.81 2.02 2.01", "H 2.48 3.19 0.86", "H 0.27 3.95 -0.07", "H -1.01 2.75 -0.12", "H -0.18 3.10 1.42", "C -3.14 0.18 0.30", "N -2.02 -0.69 -0.14", "C -2.16 -2.02 0.51", "H -2.94 1.23 0.04", "H -4.06 -0.12 -0.20", "H -3.28 0.09 1.38", "H -1.92 -1.96 1.58", "H -3.19 -2.36 0.39", "H -1.52 -2.75 0.01", "O -2.59 0.56 -2.56", "O -3.61 -2.13 -2.43", "O 3.72 -3.27 -2.45", "O -0.78 -1.68 -2.43", "O 1.88 -1.06 -2.52", "O 0.85 -3.73 -2.46", "O -3.50 5.14 -2.49", "O -4.51 2.52 -2.49", "O -1.72 2.93 -2.48", "Al 1.29 2.05 -1.85", "O -3.09 1.95 -4.67", "Al 2.13 -2.65 -5.56", "O -0.30 2.61 -4.58", "Al 0.34 -0.57 -3.28", "O -1.03 -0.07 -4.55", "Al 3.96 -4.79 -3.52", "Al 1.26 -5.30 -3.24", "Al 1.19 -5.25 -5.86", "O 3.38 -1.70 -4.54", "O 0.66 -2.06 -4.56", "O 2.79 1.42 -2.41", "O 0.95 3.60 -2.47", "O -5.24 -0.13 -2.42", "O 4.44 -0.61 -2.43"]}, "run_times": ["the ground state of a slab in VASP, in PBEsol and then r²SCAN and then HSE06, with its answer to a field (186 atoms): 2,670 s on 16 vCPUs (AMD EPYC).", "a core hole of a slab in VASP, in PBEsol and then r²SCAN and then HSE06, 12 runs (186 atoms): 1,048 to 2,122 s each on 16 vCPUs (AMD EPYC, Intel Xeon)."]}